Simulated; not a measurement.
{"material": "amorphous Tm₀.₈Al₀.₂O₁.₀₉N₀.₂₇ on GaN", "family": "amorphous insulators on GaN and silicon carbide", "design": {"channel": "GaN", "host": "Tm", "guest": "Al", "share": 0.2, "nitrogen": 0.2}, "what": "one periodic stack of amorphous Tm₀.₈Al₀.₂O₁.₀₉N₀.₂₇ and GaN(0001), with two interfaces", "formula": "Al9Ga120Tm37H18N134O57", "method": "Quenched from the melt with the learned potential PET-MAD, and partly relaxed in r²SCAN (our DFT code) with the channel's inner planes held. The barriers use this stack's line-up, HSE06 edges for the channel, and dielectric-dependent PBE0 edges for the vibrating glass. The channel is two mirrored halves, whose backs are capped with hydrogen and face each other across a gap.", "check_against_measurements": {"summary": "Barriers for holes were compared with 18 photoemission values from three groups, mostly of simple oxides on GaN. A change of insulator within one group's values was 0.63 eV off, against 1.03 eV for predicting no change, but among the metal oxides alone it was hardly better than predicting no change. Barriers for electrons failed the same check (1.6 eV off, no better than no change), and oxynitrides, the interface's own dipole and the other properties are unchecked.", "properties": {"barrier for holes": {"bar": "missed, with an error in a change of 0.63 eV, where 0.5 was allowed and predicting no change gives 1.03", "least_change_taken_as_resolved": "0.65 eV"}}, "failed": {"barrier for electrons": "an error in a change of 1.63 eV, against a bar of 0.50 and 1.60 for predicting no change"}}, "known_limit": "Against 12 measured cases on GaN and SiC, ten of this method's conduction edges were within about 0.8 eV, as often high as low. MgO's was about 3 eV too low, and that of an oxide of Al and Ti 1.5 eV too high. So a change in the barrier for electrons between insulators was no better than predicting none. Where our DFT code holds a lanthanide's 4f shell in the core, it uses pslibrary's PAW files with an added f projector. That projector was set by agreement with VASP, so a repeat in VASP isn't wholly independent.", "caveats": ["The learned potential treated Tm as Lu. DFT has Tm with its 4f shell in the core, so the edges leave out any 4f levels.", "By our own rule, a cell is partly crystallised if its cations' strongest Bragg peak is over half a perfect crystal's. Glassy ones have 0.15 to 0.4 of it, and some lie between.", "The hybrid's gaps of these glasses can miss those of real films by about 2 eV either way. Silica's is 9.9 eV against a measured 8.9 (Afanas'ev and Stesmans, 2000), and MgO's barriers on GaN are 2.3 eV for holes and 0.1 for electrons, against a measured 1.2 and 2.8 (Supardan and colleagues, 2019)."], "quench_ps": 14.1, "partly_crystallised": false, "strongest_bragg_peak_of_the_cations": 0.401, "barriers_ev": {"electrons": 1.313, "holes": -0.181}, "r2scan_gap_at_one_k_point_ev": 1.606, "largest_force_left_ev_angstrom": 0.116, "structure_from_learned_potential": {"lattice_angstrom": [[9.567, 5.524, 0.0], [-9.567, 5.524, 0.0], [0.0, 0.0, 45.884]], "sites_fractional": [["Ga", 0.994, 0.495, 0.609], ["Ga", 0.1655, 0.8341, 0.6093], ["Ga", 0.9974, 0.9977, 0.6125], ["Ga", 0.1648, 0.3336, 0.6135], ["Ga", 0.3356, 0.6633, 0.6112], ["Ga", 0.3307, 0.1662, 0.6029], ["Ga", 0.497, 0.4913, 0.6155], ["Ga", 0.6633, 0.8304, 0.6112], ["Ga", 0.499, 0.0002, 0.6105], ["Ga", 0.6671, 0.3323, 0.6107], ["Ga", 0.8343, 0.6661, 0.6106], ["Ga", 0.8319, 0.1606, 0.6115], ["N", 0.1661, 0.665, 0.598], ["N", 0.3324, 0.9997, 0.5963], ["N", 0.1632, 0.1663, 0.5978], ["N", 0.3339, 0.4952, 0.5983], ["N", 0.4976, 0.8324, 0.5973], ["N", 0.4999, 0.3314, 0.597], ["N", 0.6614, 0.6606, 0.5987], ["N", 0.8319, 0.9958, 0.5976], ["N", 0.6676, 0.165, 0.5973], ["N", 0.8304, 0.4991, 0.5962], ["N", 0.0003, 0.8349, 0.5968], ["N", 0.9978, 0.3285, 0.5976], ["Ga", 0.167, 0.6661, 0.5548], ["Ga", 0.3336, 0.9985, 0.5533], ["Ga", 0.1638, 0.1668, 0.5542], ["Ga", 0.3339, 0.499, 0.5557], ["Ga", 0.4999, 0.8328, 0.5547], ["Ga", 0.5023, 0.336, 0.554], ["Ga", 0.6654, 0.6655, 0.5557], ["Ga", 0.8329, 0.9993, 0.5549], ["Ga", 0.6674, 0.1667, 0.5548], ["Ga", 0.833, 0.5004, 0.5542], ["Ga", 0.9995, 0.8337, 0.5545], ["Ga", 0.9998, 0.3322, 0.5549], ["N", 0.0, 0.5, 0.5409], ["N", 0.1667, 0.8333, 0.5409], ["N", 0.0, 0.0, 0.5409], ["N", 0.1667, 0.3333, 0.5409], ["N", 0.3333, 0.6667, 0.5409], ["N", 0.3333, 0.1667, 0.5409], ["N", 0.5, 0.5, 0.5409], ["N", 0.6667, 0.8333, 0.5409], ["N", 0.5, 0.0, 0.5409], ["N", 0.6667, 0.3333, 0.5409], ["N", 0.8333, 0.6667, 0.5409], ["N", 0.8333, 0.1667, 0.5409], ["Ga", 0.0, 0.5, 0.4983], ["Ga", 0.1667, 0.8333, 0.4983], ["Ga", 0.0, 0.0, 0.4983], ["Ga", 0.1667, 0.3333, 0.4983], ["Ga", 0.3333, 0.6667, 0.4983], ["Ga", 0.3333, 0.1667, 0.4983], ["Ga", 0.5, 0.5, 0.4983], ["Ga", 0.6667, 0.8333, 0.4983], ["Ga", 0.5, 0.0, 0.4983], ["Ga", 0.6667, 0.3333, 0.4983], ["Ga", 0.8333, 0.6667, 0.4983], ["Ga", 0.8333, 0.1667, 0.4983], ["N", 0.1667, 0.6667, 0.4843], ["N", 0.3333, 1.0, 0.4843], ["N", 0.1667, 0.1667, 0.4843], ["N", 0.3333, 0.5, 0.4843], ["N", 0.5, 0.8333, 0.4843], ["N", 0.5, 0.3333, 0.4843], ["N", 0.6667, 0.6667, 0.4843], ["N", 0.8333, 1.0, 0.4843], ["N", 0.6667, 0.1667, 0.4843], ["N", 0.8333, 0.5, 0.4843], ["N", 0.0, 0.8333, 0.4843], ["N", 1.0, 0.3333, 0.4843], ["Ga", 0.1667, 0.6667, 0.4417], ["Ga", 0.3333, 1.0, 0.4417], ["Ga", 0.1667, 0.1667, 0.4417], ["Ga", 0.3333, 0.5, 0.4417], ["Ga", 0.5, 0.8333, 0.4417], ["Ga", 0.5, 0.3333, 0.4417], ["Ga", 0.6667, 0.6667, 0.4417], ["Ga", 0.8333, 1.0, 0.4417], ["Ga", 0.6667, 0.1667, 0.4417], ["Ga", 0.8333, 0.5, 0.4417], ["Ga", 0.0, 0.8333, 0.4417], ["Ga", 1.0, 0.3333, 0.4417], ["N", 0.0, 0.5, 0.4277], ["N", 0.1667, 0.8333, 0.4277], ["N", 0.0, 0.0, 0.4277], ["N", 0.1667, 0.3333, 0.4277], ["N", 0.3333, 0.6667, 0.4277], ["N", 0.3333, 0.1667, 0.4277], ["N", 0.5, 0.5, 0.4277], ["N", 0.6667, 0.8333, 0.4277], ["N", 0.5, 0.0, 0.4277], ["N", 0.6667, 0.3333, 0.4277], ["N", 0.8333, 0.6667, 0.4277], ["N", 0.8333, 0.1667, 0.4277], ["Ga", 0.0, 0.5, 0.3851], ["Ga", 0.1667, 0.8333, 0.3851], ["Ga", 0.0, 0.0, 0.3851], ["Ga", 0.1667, 0.3333, 0.3851], ["Ga", 0.3333, 0.6667, 0.3851], ["Ga", 0.3333, 0.1667, 0.3851], ["Ga", 0.5, 0.5, 0.3851], ["Ga", 0.6667, 0.8333, 0.3851], ["Ga", 0.5, 0.0, 0.3851], ["Ga", 0.6667, 0.3333, 0.3851], ["Ga", 0.8333, 0.6667, 0.3851], ["Ga", 0.8333, 0.1667, 0.3851], ["N", 0.1667, 0.6667, 0.3711], ["N", 0.3333, 1.0, 0.3711], ["N", 0.1667, 0.1667, 0.3711], ["N", 0.3333, 0.5, 0.3711], ["N", 0.5, 0.8333, 0.3711], ["N", 0.5, 0.3333, 0.3711], ["N", 0.6667, 0.6667, 0.3711], ["N", 0.8333, 1.0, 0.3711], ["N", 0.6667, 0.1667, 0.3711], ["N", 0.8333, 0.5, 0.3711], ["N", 0.0, 0.8333, 0.3711], ["N", 1.0, 0.3333, 0.3711], ["H", 0.3333, 1.0, 0.3489], ["H", 0.1667, 0.1667, 0.3489], ["H", 0.3333, 0.5, 0.3489], ["H", 0.5, 0.8333, 0.3489], ["H", 0.6667, 0.6667, 0.3489], ["H", 0.6667, 0.1667, 0.3489], ["H", 0.8333, 0.5, 0.3489], ["H", 0.0, 0.8333, 0.3489], ["H", 1.0, 0.3333, 0.3489], ["Ga", 0.9986, 0.5093, 0.9997], ["Ga", 0.1837, 0.8374, 0.0017], ["Ga", 0.9984, 0.9989, 0.0015], ["Ga", 0.1604, 0.3338, 0.9968], ["Ga", 0.3336, 0.6691, 0.999], ["Ga", 0.332, 0.1717, 0.9995], ["Ga", 0.4975, 0.5005, 0.9967], ["Ga", 0.6643, 0.8377, 0.0009], ["Ga", 0.4965, 0.0057, 0.9983], ["Ga", 0.6641, 0.3356, 0.0036], ["Ga", 0.8275, 0.6651, 0.0102], ["Ga", 0.8266, 0.1674, 0.9994], ["N", 0.1694, 0.6672, 0.0152], ["N", 0.3359, 0.0091, 0.0151], ["N", 0.1636, 0.1686, 0.0132], ["N", 0.3298, 0.499, 0.0125], ["N", 0.4963, 0.8375, 0.0139], ["N", 0.4966, 0.338, 0.0149], ["N", 0.6622, 0.6691, 0.0145], ["N", 0.8333, 0.0027, 0.0143], ["N", 0.6645, 0.1673, 0.0148], ["N", 0.8319, 0.501, 0.0162], ["N", 0.0032, 0.8304, 0.0132], ["N", 0.9947, 0.3365, 0.0123], ["Ga", 0.1677, 0.6663, 0.057], ["Ga", 0.3352, 0.0024, 0.0569], ["Ga", 0.1676, 0.1685, 0.0561], ["Ga", 0.3325, 0.4996, 0.0553], ["Ga", 0.4982, 0.8339, 0.0562], ["Ga", 0.4986, 0.3341, 0.0567], ["Ga", 0.6624, 0.6663, 0.0577], ["Ga", 0.8331, 0.0008, 0.0567], ["Ga", 0.6663, 0.1654, 0.0568], ["Ga", 0.8338, 0.4978, 0.0586], ["Ga", 0.0032, 0.8353, 0.0576], ["Ga", 0.9998, 0.3334, 0.0556], ["N", 0.0, 0.5, 0.0706], ["N", 0.1667, 0.8333, 0.0706], ["N", 0.0, 0.0, 0.0706], ["N", 0.1667, 0.3333, 0.0706], ["N", 0.3333, 0.6667, 0.0706], ["N", 0.3333, 0.1667, 0.0706], ["N", 0.5, 0.5, 0.0706], ["N", 0.6667, 0.8333, 0.0706], ["N", 0.5, 0.0, 0.0706], ["N", 0.6667, 0.3333, 0.0706], ["N", 0.8333, 0.6667, 0.0706], ["N", 0.8333, 0.1667, 0.0706], ["Ga", 0.0, 0.5, 0.1132], ["Ga", 0.1667, 0.8333, 0.1132], ["Ga", 0.0, 0.0, 0.1132], ["Ga", 0.1667, 0.3333, 0.1132], ["Ga", 0.3333, 0.6667, 0.1132], ["Ga", 0.3333, 0.1667, 0.1132], ["Ga", 0.5, 0.5, 0.1132], ["Ga", 0.6667, 0.8333, 0.1132], ["Ga", 0.5, 0.0, 0.1132], ["Ga", 0.6667, 0.3333, 0.1132], ["Ga", 0.8333, 0.6667, 0.1132], ["Ga", 0.8333, 0.1667, 0.1132], ["N", 0.1667, 0.6667, 0.1272], ["N", 0.3333, 1.0, 0.1272], ["N", 0.1667, 0.1667, 0.1272], ["N", 0.3333, 0.5, 0.1272], ["N", 0.5, 0.8333, 0.1272], ["N", 0.5, 0.3333, 0.1272], ["N", 0.6667, 0.6667, 0.1272], ["N", 0.8333, 1.0, 0.1272], ["N", 0.6667, 0.1667, 0.1272], ["N", 0.8333, 0.5, 0.1272], ["N", 0.0, 0.8333, 0.1272], ["N", 1.0, 0.3333, 0.1272], ["Ga", 0.1667, 0.6667, 0.1698], ["Ga", 0.3333, 1.0, 0.1698], ["Ga", 0.1667, 0.1667, 0.1698], ["Ga", 0.3333, 0.5, 0.1698], ["Ga", 0.5, 0.8333, 0.1698], ["Ga", 0.5, 0.3333, 0.1698], ["Ga", 0.6667, 0.6667, 0.1698], ["Ga", 0.8333, 1.0, 0.1698], ["Ga", 0.6667, 0.1667, 0.1698], ["Ga", 0.8333, 0.5, 0.1698], ["Ga", 0.0, 0.8333, 0.1698], ["Ga", 1.0, 0.3333, 0.1698], ["N", 0.0, 0.5, 0.1838], ["N", 0.1667, 0.8333, 0.1838], ["N", 0.0, 0.0, 0.1838], ["N", 0.1667, 0.3333, 0.1838], ["N", 0.3333, 0.6667, 0.1838], ["N", 0.3333, 0.1667, 0.1838], ["N", 0.5, 0.5, 0.1838], ["N", 0.6667, 0.8333, 0.1838], ["N", 0.5, 0.0, 0.1838], ["N", 0.6667, 0.3333, 0.1838], ["N", 0.8333, 0.6667, 0.1838], ["N", 0.8333, 0.1667, 0.1838], ["Ga", 0.0, 0.5, 0.2264], ["Ga", 0.1667, 0.8333, 0.2264], ["Ga", 0.0, 0.0, 0.2264], ["Ga", 0.1667, 0.3333, 0.2264], ["Ga", 0.3333, 0.6667, 0.2264], ["Ga", 0.3333, 0.1667, 0.2264], ["Ga", 0.5, 0.5, 0.2264], ["Ga", 0.6667, 0.8333, 0.2264], ["Ga", 0.5, 0.0, 0.2264], ["Ga", 0.6667, 0.3333, 0.2264], ["Ga", 0.8333, 0.6667, 0.2264], ["Ga", 0.8333, 0.1667, 0.2264], ["N", 0.1667, 0.6667, 0.2404], ["N", 0.3333, 1.0, 0.2404], ["N", 0.1667, 0.1667, 0.2404], ["N", 0.3333, 0.5, 0.2404], ["N", 0.5, 0.8333, 0.2404], ["N", 0.5, 0.3333, 0.2404], ["N", 0.6667, 0.6667, 0.2404], ["N", 0.8333, 1.0, 0.2404], ["N", 0.6667, 0.1667, 0.2404], ["N", 0.8333, 0.5, 0.2404], ["N", 0.0, 0.8333, 0.2404], ["N", 1.0, 0.3333, 0.2404], ["H", 0.3333, 1.0, 0.2626], ["H", 0.1667, 0.1667, 0.2626], ["H", 0.3333, 0.5, 0.2626], ["H", 0.5, 0.8333, 0.2626], ["H", 0.6667, 0.6667, 0.2626], ["H", 0.6667, 0.1667, 0.2626], ["H", 0.8333, 0.5, 0.2626], ["H", 0.0, 0.8333, 0.2626], ["H", 1.0, 0.3333, 0.2626], ["O", 0.1642, 0.8126, 0.7826], ["Tm", 0.4956, 0.6852, 0.9321], ["Tm", 0.1372, 0.5079, 0.9379], ["O", 0.9965, 0.5605, 0.8047], ["Tm", 0.6622, 0.4864, 0.9316], ["O", 0.3551, 0.0505, 0.8861], ["O", 0.7997, 0.1311, 0.9583], ["Tm", 0.3382, 0.9715, 0.6826], ["O", 0.1572, 0.328, 0.6536], ["O", 0.5525, 0.8555, 0.792], ["O", 0.827, 0.1916, 0.8417], ["O", 0.8804, 0.5979, 0.7539], ["Al", 0.1829, 0.6525, 0.7925], ["N", 0.9356, 0.0838, 0.8929], ["Tm", 0.1182, 0.0263, 0.8831], ["N", 0.5033, 0.5293, 0.7747], ["O", 0.8289, 0.0861, 0.7864], ["Tm", 0.0002, 0.6576, 0.8892], ["Tm", 0.6571, 0.0955, 0.81], ["O", 0.9788, 0.4886, 0.6494], ["O", 0.2992, 0.7321, 0.8228], ["O", 0.9831, 0.9651, 0.9616], ["Tm", 0.3194, 0.9175, 0.8503], ["Tm", 0.965, 0.1191, 0.9394], ["O", 0.1456, 0.3803, 0.8415], ["N", 0.1532, 0.7942, 0.7074], ["Tm", 0.3973, 0.9457, 0.7742], ["Tm", 0.7856, 0.8766, 0.7962], ["O", 0.6706, 0.3317, 0.6504], ["O", 0.9159, 0.3481, 0.7651], ["N", 0.5033, 0.404, 0.8329], ["Tm", 0.334, 0.4317, 0.8086], ["Tm", 0.1153, 0.4153, 0.7385], ["O", 0.7236, 0.8076, 0.753], ["O", 0.6931, 0.8337, 0.8411], ["O", 0.4395, 0.6199, 0.8425], ["Tm", 0.6692, 0.6706, 0.6721], ["O", 0.8619, 0.6369, 0.9222], ["O", 0.3079, 0.5242, 0.909], ["O", 0.6768, 0.3852, 0.7832], ["O", 0.8501, 0.688, 0.6501], ["Al", 0.5181, 0.1987, 0.9483], ["N", 0.5114, 0.5184, 0.9562], ["O", 0.4085, 0.0511, 0.8131], ["O", 0.4387, 0.8736, 0.7076], ["N", 0.1725, 0.2305, 0.7846], ["O", 0.3228, 0.6475, 0.6515], ["Tm", 0.774, 0.1543, 0.739], ["Al", 0.4958, 0.7877, 0.8278], ["O", 0.8278, 0.1474, 0.6528], ["Tm", 0.6807, 0.5775, 0.7397], ["O", 0.3267, 0.6718, 0.9581], ["N", 0.0346, 0.0033, 0.7201], ["Tm", 0.2594, 0.5766, 0.8683], ["Tm", 0.3317, 0.4889, 0.6797], ["Tm", 0.6456, 0.6162, 0.8547], ["O", 0.5566, 0.5109, 0.8943], ["O", 0.2384, 0.7465, 0.8849], ["Tm", 0.0128, 0.2778, 0.8015], ["Tm", 0.8268, 0.3143, 0.6736], ["O", 0.262, 0.241, 0.8915], ["Tm", 0.0056, 0.8469, 0.6778], ["Al", 0.8664, 0.4687, 0.7774], ["N", 0.1365, 0.3201, 0.955], ["Tm", 0.528, 0.3128, 0.6826], ["N", 0.5033, 0.0313, 0.957], ["Al", 0.8411, 0.8956, 0.7234], ["Al", 0.6345, 0.987, 0.9447], ["O", 0.1861, 0.4931, 0.784], ["Tm", 0.2307, 0.176, 0.7351], ["Tm", 0.0029, 0.7889, 0.9505], ["O", 0.0039, 0.5604, 0.9616], ["O", 0.3304, 0.1482, 0.693], ["Tm", 0.9705, 0.7397, 0.8183], ["O", 0.9496, 0.2979, 0.7085], ["N", 0.5648, 0.8954, 0.9096], ["O", 0.2098, 0.3273, 0.7123], ["O", 0.6482, 0.8467, 0.9616], ["N", 0.4965, 0.4674, 0.6569], ["O", 0.0088, 0.0093, 0.6526], ["Tm", 0.9872, 0.281, 0.8724], ["O", 0.5734, 0.3595, 0.7279], ["O", 0.9857, 0.8997, 0.7861], ["Tm", 0.0305, 0.808, 0.7453], ["O", 0.5528, 0.2799, 0.914], ["O", 0.7496, 0.6557, 0.8075], ["O", 0.3098, 0.7245, 0.758], ["O", 0.2064, 0.8533, 0.9619], ["O", 0.4868, 0.0072, 0.6501], ["O", 0.6556, 0.1737, 0.7004], ["Tm", 0.0163, 0.163, 0.6828], ["Tm", 0.2001, 0.0546, 0.8009], ["N", 0.8243, 0.7341, 0.7075], ["O", 0.6519, 0.8301, 0.6515], ["Tm", 0.1485, 0.6486, 0.6681], ["O", 0.3572, 0.1926, 0.959], ["O", 0.6635, 0.3436, 0.9643], ["N", 0.6018, 0.1186, 0.765], ["O", 0.0349, 0.4717, 0.8938], ["O", 0.5387, 0.9491, 0.8456], ["O", 0.7841, 0.0045, 0.7089], ["Tm", 0.4549, 0.283, 0.8749], ["Al", 0.5469, 0.2433, 0.7576], ["O", 0.2143, 0.5772, 0.7071], ["Tm", 0.4979, 0.698, 0.7534], ["Tm", 0.3257, 0.3482, 0.9325], ["Tm", 0.7116, 0.9785, 0.8742], ["O", 0.101, 0.8644, 0.9105], ["O", 0.1753, 0.8427, 0.6501], ["Tm", 0.6254, 0.9747, 0.6778], ["Tm", 0.3331, 0.9041, 0.9217], ["Al", 0.2763, 0.7458, 0.7217], ["N", 0.127, 0.9345, 0.8419], ["Al", 0.6071, 0.4842, 0.8005], ["O", 0.5205, 0.617, 0.7111], ["O", 0.3563, 0.116, 0.7602], ["O", 0.8609, 0.6461, 0.8582]]}, "structure_after_r2scan": {"lattice_angstrom": [[9.567, 5.524, 0.0], [-9.567, 5.524, 0.0], [0.0, 0.0, 45.884]], "sites_fractional": [["Ga", 0.9925, 0.4914, 0.6094], ["Ga", 0.1673, 0.8354, 0.6097], ["Ga", 0.9973, 0.9965, 0.6123], ["Ga", 0.1647, 0.3313, 0.6133], ["Ga", 0.3367, 0.6623, 0.6108], ["Ga", 0.3315, 0.1654, 0.6036], ["Ga", 0.4979, 0.4917, 0.6144], ["Ga", 0.6645, 0.829, 0.6109], ["Ga", 0.4997, 0.998, 0.6109], ["Ga", 0.6671, 0.3303, 0.6108], ["Ga", 0.8357, 0.6655, 0.6106], ["Ga", 0.832, 0.1594, 0.6123], ["N", 0.1653, 0.6637, 0.5983], ["N", 0.3342, 0.9995, 0.5962], ["N", 0.1638, 0.1648, 0.5975], ["N", 0.3329, 0.4938, 0.5977], ["N", 0.4987, 0.8312, 0.5969], ["N", 0.5006, 0.3299, 0.5967], ["N", 0.6639, 0.6608, 0.5979], ["N", 0.8323, 0.9956, 0.5974], ["N", 0.6679, 0.1633, 0.5974], ["N", 0.8304, 0.4974, 0.5963], ["N", 0.0017, 0.8345, 0.5966], ["N", 0.9976, 0.3267, 0.5975], ["Ga", 0.1667, 0.666, 0.5552], ["Ga", 0.3338, 0.9987, 0.5536], ["Ga", 0.1642, 0.1668, 0.5545], ["Ga", 0.3336, 0.4989, 0.5556], ["Ga", 0.5001, 0.8329, 0.5548], ["Ga", 0.5021, 0.3355, 0.5542], ["Ga", 0.6659, 0.6658, 0.5556], ["Ga", 0.833, 0.9997, 0.5552], ["Ga", 0.6676, 0.1665, 0.5551], ["Ga", 0.833, 0.5002, 0.5544], ["Ga", 0.9998, 0.8338, 0.5547], ["Ga", 0.9996, 0.3319, 0.5552], ["N", 0.0, 0.5, 0.5409], ["N", 0.1667, 0.8333, 0.5409], ["N", 0.0, 0.0, 0.5409], ["N", 0.1667, 0.3333, 0.5409], ["N", 0.3333, 0.6667, 0.5409], ["N", 0.3333, 0.1667, 0.5409], ["N", 0.5, 0.5, 0.5409], ["N", 0.6667, 0.8333, 0.5409], ["N", 0.5, 0.0, 0.5409], ["N", 0.6667, 0.3333, 0.5409], ["N", 0.8333, 0.6667, 0.5409], ["N", 0.8333, 0.1667, 0.5409], ["Ga", 0.0, 0.5, 0.4983], ["Ga", 0.1667, 0.8333, 0.4983], ["Ga", 0.0, 0.0, 0.4983], ["Ga", 0.1667, 0.3333, 0.4983], ["Ga", 0.3333, 0.6667, 0.4983], ["Ga", 0.3333, 0.1667, 0.4983], ["Ga", 0.5, 0.5, 0.4983], ["Ga", 0.6667, 0.8333, 0.4983], ["Ga", 0.5, 0.0, 0.4983], ["Ga", 0.6667, 0.3333, 0.4983], ["Ga", 0.8333, 0.6667, 0.4983], ["Ga", 0.8333, 0.1667, 0.4983], ["N", 0.1667, 0.6667, 0.4843], ["N", 0.3333, 1.0, 0.4843], ["N", 0.1667, 0.1667, 0.4843], ["N", 0.3333, 0.5, 0.4843], ["N", 0.5, 0.8333, 0.4843], ["N", 0.5, 0.3333, 0.4843], ["N", 0.6667, 0.6667, 0.4843], ["N", 0.8333, 1.0, 0.4843], ["N", 0.6667, 0.1667, 0.4843], ["N", 0.8333, 0.5, 0.4843], ["N", 0.0, 0.8333, 0.4843], ["N", 1.0, 0.3333, 0.4843], ["Ga", 0.1667, 0.6667, 0.4417], ["Ga", 0.3333, 1.0, 0.4417], ["Ga", 0.1667, 0.1667, 0.4417], ["Ga", 0.3333, 0.5, 0.4417], ["Ga", 0.5, 0.8333, 0.4417], ["Ga", 0.5, 0.3333, 0.4417], ["Ga", 0.6667, 0.6667, 0.4417], ["Ga", 0.8333, 1.0, 0.4417], ["Ga", 0.6667, 0.1667, 0.4417], ["Ga", 0.8333, 0.5, 0.4417], ["Ga", 0.0, 0.8333, 0.4417], ["Ga", 1.0, 0.3333, 0.4417], ["N", 0.0, 0.5, 0.4277], ["N", 0.1667, 0.8333, 0.4277], ["N", 0.0, 0.0, 0.4277], ["N", 0.1667, 0.3333, 0.4277], ["N", 0.3333, 0.6667, 0.4277], ["N", 0.3333, 0.1667, 0.4277], ["N", 0.5, 0.5, 0.4277], ["N", 0.6667, 0.8333, 0.4277], ["N", 0.5, 0.0, 0.4277], ["N", 0.6667, 0.3333, 0.4277], ["N", 0.8333, 0.6667, 0.4277], ["N", 0.8333, 0.1667, 0.4277], ["Ga", 0.0, 0.5, 0.3851], ["Ga", 0.1667, 0.8333, 0.3851], ["Ga", 0.0, 0.0, 0.3851], ["Ga", 0.1667, 0.3333, 0.3851], ["Ga", 0.3333, 0.6667, 0.3851], ["Ga", 0.3333, 0.1667, 0.3851], ["Ga", 0.5, 0.5, 0.3851], ["Ga", 0.6667, 0.8333, 0.3851], ["Ga", 0.5, 0.0, 0.3851], ["Ga", 0.6667, 0.3333, 0.3851], ["Ga", 0.8333, 0.6667, 0.3851], ["Ga", 0.8333, 0.1667, 0.3851], ["N", 0.1667, 0.6667, 0.3711], ["N", 0.3333, 1.0, 0.3711], ["N", 0.1667, 0.1667, 0.3711], ["N", 0.3333, 0.5, 0.3711], ["N", 0.5, 0.8333, 0.3711], ["N", 0.5, 0.3333, 0.3711], ["N", 0.6667, 0.6667, 0.3711], ["N", 0.8333, 1.0, 0.3711], ["N", 0.6667, 0.1667, 0.3711], ["N", 0.8333, 0.5, 0.3711], ["N", 0.0, 0.8333, 0.3711], ["N", 1.0, 0.3333, 0.3711], ["H", 0.3333, 1.0, 0.3489], ["H", 0.1667, 0.1667, 0.3489], ["H", 0.3333, 0.5, 0.3489], ["H", 0.5, 0.8333, 0.3489], ["H", 0.6667, 0.6667, 0.3489], ["H", 0.6667, 0.1667, 0.3489], ["H", 0.8333, 0.5, 0.3489], ["H", 0.0, 0.8333, 0.3489], ["H", 1.0, 0.3333, 0.3489], ["Ga", 0.0012, 0.5087, 0.9994], ["Ga", 0.186, 0.8369, 0.0015], ["Ga", 0.0005, 0.9967, 0.0015], ["Ga", 0.1631, 0.3319, 0.9961], ["Ga", 0.3357, 0.6677, 0.9987], ["Ga", 0.3356, 0.1706, 0.999], ["Ga", 0.5012, 0.4996, 0.996], ["Ga", 0.6667, 0.8371, 0.0012], ["Ga", 0.4987, 0.0033, 0.9985], ["Ga", 0.6663, 0.3338, 0.0034], ["Ga", 0.8294, 0.6645, 0.0105], ["Ga", 0.829, 0.1665, 0.999], ["N", 0.1717, 0.6665, 0.0151], ["N", 0.3385, 0.0084, 0.0151], ["N", 0.1666, 0.1671, 0.0129], ["N", 0.3324, 0.4979, 0.0122], ["N", 0.498, 0.8357, 0.014], ["N", 0.4993, 0.3369, 0.0147], ["N", 0.6643, 0.6687, 0.0146], ["N", 0.8362, 0.0027, 0.0144], ["N", 0.6672, 0.1659, 0.0149], ["N", 0.8341, 0.5002, 0.016], ["N", 0.0056, 0.8293, 0.0137], ["N", 0.9973, 0.3357, 0.012], ["Ga", 0.1681, 0.6662, 0.0568], ["Ga", 0.3355, 0.0026, 0.0568], ["Ga", 0.1682, 0.1687, 0.0557], ["Ga", 0.3327, 0.4995, 0.0549], ["Ga", 0.4982, 0.8337, 0.0561], ["Ga", 0.4987, 0.3341, 0.0564], ["Ga", 0.6622, 0.6662, 0.0574], ["Ga", 0.8334, 0.0011, 0.0565], ["Ga", 0.6665, 0.1652, 0.0567], ["Ga", 0.8339, 0.4974, 0.0583], ["Ga", 0.0036, 0.8354, 0.0575], ["Ga", 0.0, 0.3333, 0.0552], ["N", 0.0, 0.5, 0.0706], ["N", 0.1667, 0.8333, 0.0706], ["N", 0.0, 0.0, 0.0706], ["N", 0.1667, 0.3333, 0.0706], ["N", 0.3333, 0.6667, 0.0706], ["N", 0.3333, 0.1667, 0.0706], ["N", 0.5, 0.5, 0.0706], ["N", 0.6667, 0.8333, 0.0706], ["N", 0.5, 0.0, 0.0706], ["N", 0.6667, 0.3333, 0.0706], ["N", 0.8333, 0.6667, 0.0706], ["N", 0.8333, 0.1667, 0.0706], ["Ga", 0.0, 0.5, 0.1132], ["Ga", 0.1667, 0.8333, 0.1132], ["Ga", 0.0, 0.0, 0.1132], ["Ga", 0.1667, 0.3333, 0.1132], ["Ga", 0.3333, 0.6667, 0.1132], ["Ga", 0.3333, 0.1667, 0.1132], ["Ga", 0.5, 0.5, 0.1132], ["Ga", 0.6667, 0.8333, 0.1132], ["Ga", 0.5, 0.0, 0.1132], ["Ga", 0.6667, 0.3333, 0.1132], ["Ga", 0.8333, 0.6667, 0.1132], ["Ga", 0.8333, 0.1667, 0.1132], ["N", 0.1667, 0.6667, 0.1272], ["N", 0.3333, 1.0, 0.1272], ["N", 0.1667, 0.1667, 0.1272], ["N", 0.3333, 0.5, 0.1272], ["N", 0.5, 0.8333, 0.1272], ["N", 0.5, 0.3333, 0.1272], ["N", 0.6667, 0.6667, 0.1272], ["N", 0.8333, 1.0, 0.1272], ["N", 0.6667, 0.1667, 0.1272], ["N", 0.8333, 0.5, 0.1272], ["N", 0.0, 0.8333, 0.1272], ["N", 1.0, 0.3333, 0.1272], ["Ga", 0.1667, 0.6667, 0.1698], ["Ga", 0.3333, 1.0, 0.1698], ["Ga", 0.1667, 0.1667, 0.1698], ["Ga", 0.3333, 0.5, 0.1698], ["Ga", 0.5, 0.8333, 0.1698], ["Ga", 0.5, 0.3333, 0.1698], ["Ga", 0.6667, 0.6667, 0.1698], ["Ga", 0.8333, 1.0, 0.1698], ["Ga", 0.6667, 0.1667, 0.1698], ["Ga", 0.8333, 0.5, 0.1698], ["Ga", 0.0, 0.8333, 0.1698], ["Ga", 1.0, 0.3333, 0.1698], ["N", 0.0, 0.5, 0.1838], ["N", 0.1667, 0.8333, 0.1838], ["N", 0.0, 0.0, 0.1838], ["N", 0.1667, 0.3333, 0.1838], ["N", 0.3333, 0.6667, 0.1838], ["N", 0.3333, 0.1667, 0.1838], ["N", 0.5, 0.5, 0.1838], ["N", 0.6667, 0.8333, 0.1838], ["N", 0.5, 0.0, 0.1838], ["N", 0.6667, 0.3333, 0.1838], ["N", 0.8333, 0.6667, 0.1838], ["N", 0.8333, 0.1667, 0.1838], ["Ga", 0.0, 0.5, 0.2264], ["Ga", 0.1667, 0.8333, 0.2264], ["Ga", 0.0, 0.0, 0.2264], ["Ga", 0.1667, 0.3333, 0.2264], ["Ga", 0.3333, 0.6667, 0.2264], ["Ga", 0.3333, 0.1667, 0.2264], ["Ga", 0.5, 0.5, 0.2264], ["Ga", 0.6667, 0.8333, 0.2264], ["Ga", 0.5, 0.0, 0.2264], ["Ga", 0.6667, 0.3333, 0.2264], ["Ga", 0.8333, 0.6667, 0.2264], ["Ga", 0.8333, 0.1667, 0.2264], ["N", 0.1667, 0.6667, 0.2404], ["N", 0.3333, 1.0, 0.2404], ["N", 0.1667, 0.1667, 0.2404], ["N", 0.3333, 0.5, 0.2404], ["N", 0.5, 0.8333, 0.2404], ["N", 0.5, 0.3333, 0.2404], ["N", 0.6667, 0.6667, 0.2404], ["N", 0.8333, 1.0, 0.2404], ["N", 0.6667, 0.1667, 0.2404], ["N", 0.8333, 0.5, 0.2404], ["N", 0.0, 0.8333, 0.2404], ["N", 1.0, 0.3333, 0.2404], ["H", 0.3333, 1.0, 0.2626], ["H", 0.1667, 0.1667, 0.2626], ["H", 0.3333, 0.5, 0.2626], ["H", 0.5, 0.8333, 0.2626], ["H", 0.6667, 0.6667, 0.2626], ["H", 0.6667, 0.1667, 0.2626], ["H", 0.8333, 0.5, 0.2626], ["H", 0.0, 0.8333, 0.2626], ["H", 1.0, 0.3333, 0.2626], ["O", 0.1679, 0.799, 0.7821], ["Tm", 0.4992, 0.6833, 0.9323], ["Tm", 0.1405, 0.5041, 0.9371], ["O", 0.9961, 0.5435, 0.8038], ["Tm", 0.6671, 0.4744, 0.9302], ["O", 0.355, 0.0351, 0.885], ["O", 0.8034, 0.1289, 0.9582], ["Tm", 0.3497, 0.9742, 0.6848], ["O", 0.1567, 0.3229, 0.653], ["O", 0.5449, 0.8344, 0.7911], ["O", 0.8201, 0.1695, 0.8418], ["O", 0.8917, 0.5808, 0.7516], ["Al", 0.1829, 0.6333, 0.7925], ["N", 0.9396, 0.0705, 0.8923], ["Tm", 0.1205, 0.0143, 0.8821], ["N", 0.4999, 0.5071, 0.7736], ["O", 0.825, 0.0677, 0.7857], ["Tm", 0.0027, 0.6495, 0.8879], ["Tm", 0.6481, 0.0744, 0.8099], ["O", 0.9762, 0.4818, 0.6494], ["O", 0.2934, 0.7062, 0.824], ["O", 0.9841, 0.9575, 0.962], ["Tm", 0.3213, 0.8985, 0.8496], ["Tm", 0.9667, 0.1105, 0.9392], ["O", 0.1414, 0.3602, 0.8415], ["N", 0.1629, 0.7926, 0.7069], ["Tm", 0.3999, 0.9285, 0.7701], ["Tm", 0.7826, 0.8583, 0.7954], ["O", 0.6659, 0.3223, 0.6503], ["O", 0.9189, 0.3316, 0.7651], ["N", 0.5064, 0.3823, 0.8317], ["Tm", 0.3321, 0.4084, 0.8086], ["Tm", 0.1181, 0.4156, 0.7383], ["O", 0.7187, 0.7929, 0.752], ["O", 0.6909, 0.8128, 0.84], ["O", 0.4396, 0.5989, 0.8421], ["Tm", 0.6729, 0.6671, 0.6722], ["O", 0.8642, 0.6316, 0.9207], ["O", 0.3134, 0.5205, 0.9091], ["O", 0.6798, 0.375, 0.78], ["O", 0.8549, 0.6879, 0.6497], ["Al", 0.5234, 0.1909, 0.9482], ["N", 0.5206, 0.5164, 0.9556], ["O", 0.4098, 0.0256, 0.8109], ["O", 0.4446, 0.8661, 0.7108], ["N", 0.1724, 0.2078, 0.785], ["O", 0.3242, 0.6454, 0.6507], ["Tm", 0.7802, 0.1369, 0.7404], ["Al", 0.4942, 0.7662, 0.8272], ["O", 0.8266, 0.1459, 0.6531], ["Tm", 0.6883, 0.565, 0.7404], ["O", 0.3293, 0.6692, 0.958], ["N", 0.0362, 0.996, 0.7195], ["Tm", 0.2583, 0.5616, 0.8673], ["Tm", 0.3291, 0.4834, 0.6787], ["Tm", 0.643, 0.5942, 0.8536], ["O", 0.5522, 0.4853, 0.8933], ["O", 0.2418, 0.7336, 0.8857], ["Tm", 0.0118, 0.2574, 0.8013], ["Tm", 0.8232, 0.3097, 0.6755], ["O", 0.2676, 0.2289, 0.891], ["Tm", 0.0134, 0.8502, 0.6777], ["Al", 0.8687, 0.452, 0.7763], ["N", 0.1414, 0.3165, 0.9545], ["Tm", 0.5215, 0.3131, 0.6811], ["N", 0.5054, 0.0236, 0.9574], ["Al", 0.8434, 0.8837, 0.7234], ["Al", 0.6387, 0.9843, 0.9445], ["O", 0.1847, 0.4716, 0.7851], ["Tm", 0.2296, 0.1711, 0.7364], ["Tm", 0.0045, 0.7799, 0.9501], ["O", 0.0079, 0.5609, 0.9613], ["O", 0.3252, 0.146, 0.6905], ["Tm", 0.9678, 0.7199, 0.817], ["O", 0.9486, 0.2885, 0.709], ["N", 0.5703, 0.8933, 0.9098], ["O", 0.2085, 0.3222, 0.7125], ["O", 0.6513, 0.8451, 0.962], ["N", 0.4967, 0.4684, 0.6548], ["O", 0.0072, 0.0074, 0.6519], ["Tm", 0.9811, 0.2673, 0.8722], ["O", 0.5796, 0.3498, 0.7257], ["O", 0.9831, 0.8802, 0.7851], ["Tm", 0.0328, 0.7952, 0.7444], ["O", 0.5648, 0.2629, 0.9133], ["O", 0.7469, 0.6359, 0.8053], ["O", 0.2955, 0.692, 0.7566], ["O", 0.2094, 0.8517, 0.9621], ["O", 0.485, 0.9948, 0.6502], ["O", 0.6504, 0.1556, 0.7003], ["Tm", 0.0173, 0.1581, 0.6835], ["Tm", 0.2016, 0.0289, 0.7999], ["N", 0.8319, 0.7245, 0.7079], ["O", 0.655, 0.8256, 0.6508], ["Tm", 0.1492, 0.649, 0.6664], ["O", 0.3651, 0.1912, 0.9587], ["O", 0.6679, 0.3367, 0.9643], ["N", 0.6056, 0.1067, 0.7642], ["O", 0.0363, 0.4622, 0.8933], ["O", 0.5362, 0.9255, 0.8455], ["O", 0.7891, 0.9924, 0.7078], ["Tm", 0.4592, 0.2631, 0.8746], ["Al", 0.5515, 0.2294, 0.7547], ["O", 0.2108, 0.5688, 0.7043], ["Tm", 0.4926, 0.6753, 0.7528], ["Tm", 0.3324, 0.3452, 0.9309], ["Tm", 0.7136, 0.9615, 0.8734], ["O", 0.1056, 0.8554, 0.9104], ["O", 0.1825, 0.8484, 0.65], ["Tm", 0.6277, 0.9676, 0.6783], ["Tm", 0.3347, 0.8947, 0.9216], ["Al", 0.277, 0.7326, 0.7207], ["N", 0.126, 0.9126, 0.8413], ["Al", 0.6047, 0.4634, 0.7991], ["O", 0.5203, 0.6015, 0.71], ["O", 0.3611, 0.102, 0.7566], ["O", 0.8586, 0.6268, 0.8568]]}, "definitions": "The barrier for holes is the channel's valence edge less the insulator's, and that for electrons is the insulator's conduction edge less the channel's. By our own rule, the glass's valence edge passes over one filled level for every 20 anions, which in oxides usually puts it 0.2 to 0.7 eV under the highest, and with nitrogen can put it further. Its conduction edge passes over up to as many empty levels that are spread over fewer than ten atoms.", "run_times": ["r²SCAN and HSE06 on the channel's crystal in our DFT code (4 atoms): 11 s on 16 vCPUs (Intel Xeon).", "melt, quench and vibrations of the glass with PET-MAD, 6 runs (104 atoms): 1,090 to 2,278 s each on 4 vCPUs (AMD EPYC, Intel Xeon).", "r²SCAN relaxation of the glass in our DFT code, 6 runs (104 atoms): 208 to 635 s each on 16 vCPUs (Intel Xeon).", "levels of the glass in our DFT code, once with HSE06 and twice with dielectric-dependent PBE0, 6 runs (104 atoms): 321 to 782 s each on 16 vCPUs (Intel Xeon).", "melt and quench of the insulator on the channel with PET-MAD, 10 runs (285 atoms): 879 to 3,126 s each on 16 vCPUs (AMD EPYC, Intel Xeon).", "r²SCAN relaxation of the stack in our DFT code, 10 runs (375 atoms): 431 to 1,145 s each on 16 vCPUs (Intel Xeon)."]}